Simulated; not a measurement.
{"formula": "Y4Rh2Zn5", "space_group": "P2/m", "property": "relaxed structure and formation energy", "method": {"name": "r²SCAN", "program": "dft", "known_error": "On alloys and other crystals with few anions or none in our tests, it missed measured formation enthalpies by 0.05 eV per atom and volumes by 1.5% on average. Its competing phases and elements may have used any of our builds. Put on one zero, their energies agreed within 0.13 meV per atom in nine of ten, but about one magnetic run in fifty ended in another state."}, "notes": ["The hull is built from a list of measured and predicted phases of these elements, in the same method. Most of those were relaxed by a learned potential and then loosely by DFT, which in a few left the potential's cell as it was.", "In our tests the cohesive energies of 22 transition metals missed by 0.4 eV per atom on average, and a compound carries its elements' errors in proportion.", "The states at the Fermi level are averaged over about 0.1 eV.", "A label such as Y1 counts that element's sites, in the structure's order.", "The formation energy is relative to hcp Y (ferromagnetic in r²SCAN, unlike the real metal; the moments lower that metal by about 40 meV per Y atom), fcc Rh and hcp Zn.", "Our list of phases has no other structure of this formula, so none was compared."], "values": {"formation_energy_eV_per_atom": -0.487, "energy_above_hull_meV_per_atom": 131, "cohesive_energy_eV_per_atom": 3.64, "band_gap_eV": 0.0, "states_at_fermi_level_per_eV_per_atom": 0.65, "unenhanced_sommerfeld_coefficient_mJ_per_K2_per_mol_of_atoms": 1.53, "density_g_per_cm3": 6.42, "volume_Å3_per_atom": 20.9, "magnetic_order": "none", "dimensions_of_bonding": 3, "is_polar": false, "nearest_neighbours_Å": {"Zn–Zn": 2.59, "Rh–Zn": 2.64, "Y–Rh": 2.72}, "neighbours": {"Y1": "4 Rh (2 at 2.91 and 2 at 2.94 Å), 6 Zn (4 at 3.16 and 2 at 3.20 Å) and 4 Y (1 at 3.59, 1 at 3.65 and 2 at 3.66 Å)", "Y2": "2 Rh at 2.72 Å (85° apart), 8 Zn (4 at 3.09 and 4 at 3.23 Å) and 3 Y (1 at 3.58 and 2 at 3.66 Å)", "Rh": "2 Zn at 2.64 and 2.65 Å, 6 Y (2 at 2.72, 2 at 2.91 and 2 at 2.94 Å) and 1 Rh at 2.82 Å", "Zn1": "4 Zn (2 at 2.59 and 2 at 2.72 Å) and 4 Y at 3.09 Å", "Zn2": "1 Rh at 2.65 Å, 2 Zn at 2.67 and 2.72 Å and 6 Y (2 at 3.09, 2 at 3.16 and 2 at 3.20 Å)", "Zn3": "2 Zn at 2.59 and 2.67 Å, 1 Rh at 2.64 Å and 6 Y (2 at 3.16 and 4 at 3.23 Å)"}, "lowest_mixture_of_other_formulas": [{"formula": "YZn2", "space_group": "Imma", "share_of_atoms": 0.545, "formation_energy_eV_per_atom": -0.453, "structure_is_by_analogy": true}, {"formula": "Y2Rh2Zn", "space_group": "Immm", "share_of_atoms": 0.455, "formation_energy_eV_per_atom": -0.816, "structure_is_from": "OQMD"}], "energy_above_that_mixture_meV_per_atom": 131}, "structure": {"cell": {"a": 6.983, "b": 3.662, "c": 9.011, "beta": 94.18}, "sites": [["Y", "2m", 0.2575, 0, 0.5532], ["Y", "2m", 0.3244, 0, 0.1355], ["Rh", "2n", 0.4344, 0.5, 0.3484], ["Zn", "1b", 0, 0.5, 0], ["Zn", "2n", 0.0555, 0.5, 0.3022], ["Zn", "2n", 0.293, 0.5, 0.8399]], "relaxed_in": "r²SCAN", "before_relaxation": {"source": "a guess, made by putting other elements into a known structure and scaling its cell", "space_group": "P2/m", "cell": {"a": 7.409, "b": 3.49, "c": 9.189, "beta": 94.56}, "sites": [["Y", "2m", 0.2805, 0, 0.5623], ["Y", "2m", 0.3202, 0, 0.1487], ["Rh", "2n", 0.422, 0.5, 0.3593], ["Zn", "1b", 0, 0.5, 0], ["Zn", "2n", 0.0448, 0.5, 0.3318], ["Zn", "2n", 0.3297, 0.5, 0.8551]]}}, "notes_on_the_results": {"notes": ["DFT reaches this structure both by itself and after a learned potential has taken the relaxation's first steps. No distortion of lower symmetry was looked for, except any that an order of spins or orbitals brings, so the crystal may be unstable against one.", "No lower state came from starting with parallel or opposed spins."]}, "run_times": {"relaxation_and_ground_state": ["The learned potential PET-MAD, first guess at the structure, which DFT may not use (11 atoms): 12 s on 4 vCPUs (AMD EPYC).", "r²SCAN single point, 5 runs (11 atoms): from 12 s (140 k-points, light settings) to 21 s (40 k-points, spin-polarised) on 4 vCPUs (AMD EPYC), summing to 81 s.", "r²SCAN single point, 9 runs: from 5 s (11 atoms, 140 k-points, spin-polarised, light settings) to 21 s (22 atoms, 72 k-points, spin-polarised, light settings) on 16 vCPUs (AMD EPYC), summing to 1.8 min.", "r²SCAN relaxation, 4 runs (11 atoms): from 7 s (72 k-points, 3 steps) to 22 s (360 k-points, 5 steps) on 16 vCPUs (AMD EPYC), summing to 55 s.", "r²SCAN single point with band energies (11 atoms, 210 k-points, bands at 288 k-points): 15 s on 16 vCPUs (AMD EPYC).", "Together these used 54 vCPU-minutes."]}}